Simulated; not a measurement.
{"property": "capture of carriers at a defect's level", "host": "α-quartz SiO₂", "formula": "SiO2", "space_group": "P3_221", "defect": "Ga on a site of Si next to N on a site of O", "symbol": "Ga_Si–N_O", "level": "(+2/+1)", "method": "Every value is calculated by DFT, and not measured, in our plane-wave PAW DFT code. Each is under its method's name: the screened hybrid HSE06; DD-r²SCAN, which is r²SCAN with a share of 1/ε∞ = 0.417 of unscreened exact exchange; the middle-range hybrid HISS; or plain r²SCAN, whose gap is too narrow. The cell has 144 sites, on r²SCAN's lattice, with one mean-value k-point and smooth cutoffs centred on 510 eV (HSE06 and HISS) and 540 eV (DD-r²SCAN and r²SCAN). Each charge's start came from a search of many sites, shapes and spins in r²SCAN and HSE06, on an earlier build. HSE06 relaxed those starts. To find two states that a downhill path joins, one charge's structure is then given the other charge and relaxed. Each method relaxed both states at those spins, and followed each along the line through the minima, with closed shells kept unpolarised. Lower electronic states were searched for at both minima's structures, and not at the other points. The points take a looser SCF tolerance than the default, which moved a test's energy by under 0.2 meV. Where the carrier leaves its orbital on the defect, the difference of the two curves is extended as a straight line. Levels have Kumagai and Oba's correction (Phys. Rev. B 89, 195205), and count from that method's own band edges. The ions beyond the cell are added, as a second vibration that a point charge displaces, to the relaxation energies, Huang–Rhys factors, light, barriers and cross-sections. Cross-sections follow Alkauskas, Yan and Van de Walle (Phys. Rev. B 90, 075202), on each method's anharmonic curves. All take HSE06's electron–phonon coupling with the bands within 26 meV of the edge, uncorrected for the cell's charge, and a point charge's Sommerfeld factor at HSE06's harmonic mean mass. That analysis is by our own code. There is no spin–orbit coupling, dispersion term, vibrational entropy or narrowing of the gap by vibrations.", "lab_check": {"result": "This kind missed most of the marks that were set before it was compared with measurements. Only its levels passed. The figures are HSE06's, mostly for Si, Ge and GaN, and no gate oxide or silicon nitride was checked.", "levels": "Passed in HSE06 and DD-r²SCAN, and missed in the other two. 55 of 57 were found, and missed by 0.13 eV on average (10% of the gap), and by up to 0.67. DD-r²SCAN's missed by 0.13, HISS's by 0.18 and r²SCAN's by 0.28. Differences within a host missed by 0.14 eV, which is 90% of their mean size, though those over 0.2 eV had the right sign in 93% of pairs. The only three in oxides (Ga₂O₃ and ZnO) were all about 0.4 eV too shallow (34 to 71% of their depth). HSE06's gaps of GaN and AlN are 8% too narrow, and the other hybrids' 5 to 16% too wide. Oxides' gaps may be further off.", "relaxation_energies": "Missed. 20 were too large by 0.17 eV on average (53% of the measured mean), as an offset and not a factor, and the other hybrids' were larger still. In GaN about 0.07 eV of that comes from how the measured ones are defined. Changes within a host were good to 28%, and those over 0.1 eV had the right sign in 96% of pairs. Ten phonon energies were 37% too low, largely as they leave out the ions beyond the cell.", "light": "Missed. All 16 energies were too low, by 0.45 eV on average (17%; DD-r²SCAN's missed by 12% and HISS's by 11%) and by up to 1.3 in ZnO, though changes over 0.2 eV within a host all had the right sign. Ten widths in GaN were within 11% on average, but their order was unreliable.", "cross_sections": "Missed badly. 30 of 44 got a value. The 16 that release under three times their relaxation energy were off by a median factor of 10, and by up to 10⁵. The other 14 were off by a median factor of about 6,000, and by up to 10¹⁰ or more, nearly all too low, as were all 7 at attractive centres.", "barriers": "Missed. The cross-sections' own had a value for only 11, which missed by 0.02 eV on average, or as much as their size. Of the 16 classical barriers on the curves, 8 were under 0.1 eV, and the rest were 0.12 to 2.3 eV. So a high barrier or a small cross-section here doesn't show that the real capture is slow."}, "known_error": "A random sample, of 69 levels of 25 defects, was repeated in HSE06 in a cell about twice as large, at one k-point. In gaps over 2 eV the levels moved by 0.3% of the gap on average, the relaxation energies by 1.5% of their mean and the barriers by 5% of theirs. In narrower gaps those were 1.3%, 7% and 27%, the last mostly in a few cases. Cross-sections typically moved under twofold, but at worst by over 10⁵ (in Ge). By the later, fuller set of those repeats, about one in nine distances between the minima, and one in seven Huang–Rhys factors, moved by 10% or more. Searching 26 crossings in all coordinates changed their barriers by about 20% of their mean, and lowered 5 by over 0.1 eV. In a small cell, VASP's HSE06 repeated 172 sums of the two relaxation energies to 0.3% of their mean in the wider gaps, and to 0.5% in the narrower. In one more it ended in another electronic state, and was 55% higher. A barrier that rests on an extended curve is rough. Searching 61 defects again, with three times the random moves, found a lower state at 7 of their 183 stable charges (4%).", "definitions": "Q is the mass-weighted distance along the straight line from the higher charge's minimum (x = 0) to the lower's (x = 1). A charge's relaxation energy is its energy at the other's structure above its own minimum. Its phonon energy is from the cell's curvature along Q about that minimum, and its Huang–Rhys factor counts the phonons in its relaxation. A barrier on the curves is the least classical energy at which the two states meet, with the carrier at its band's edge. Tunnelling or a crossing off the line can make a real activation energy far lower, and a repulsive centre's field adds to it. Marcus's is (released − λ)²/4λ, for the mean relaxation energy λ, where the two are within twofold. A capture is inverted if it releases more than the final charge's relaxation energy. Light's energies are vertical ones, between the level and that band's edge. They're given where they lie in the gap and both charges keep the carrier on the defect, and don't show that it glows. A width is at half height, for a Gaussian. It takes one vibration along the line for all those in the cell, and so is narrower than they would give wherever soft and stiff ones both take part. A cross-section is for direct capture by many phonons alone, into one final structure, and is the coefficient over √(3kT/m), with the density-of-states mass. It leaves out capture through excited or hydrogen-like states, other vibrations, Auger capture and light, so a real one can be far larger. The carrier is taken to be in its band, though many oxides trap holes by themselves. A host's atom between the sites, with an empty site beside it, has sometimes just swung aside by about 1 Å, with its bonds whole. A small v is a vacancy.", "notes_with_values_in_HSE06_unless_they_name_another_method": ["Some of these results are doubtful; see the notes after them."], "band_gap_eV": {"HSE06": 7.82, "DD-r²SCAN": 10.58, "HISS": 8.97, "r²SCAN": 6.61}, "level_above_valence_band_eV": {"HSE06": 2.11, "DD-r²SCAN": 3.89, "HISS": 2.79, "r²SCAN": 1.29}, "distance_between_the_minima_u½Å": {"HSE06": 2.29, "DD-r²SCAN": 2.4, "HISS": 2.36, "r²SCAN": 2.25}, "longest_move_of_an_atom_Å": {"HSE06": 0.25, "DD-r²SCAN": 0.26, "HISS": 0.25, "r²SCAN": 0.25}, "part_of_each_relaxation_energy_from_ions_beyond_the_cell_eV": 0.33, "states": [{"charge": 2, "net_spin_μB": 2, "structure_in_HSE06": "One Ga lies between the sites, with 4 O at 1.74 to 2.02 Å. One N lies 0.93 Å from a 2-fold site of O, with 1 O at 1.24 Å and 1 Si at 1.95 Å. A 4-fold site of Si is empty, 2.17 Å from the Ga and 1.51 Å from the N. Those two atoms are 3.62 Å apart.", "relaxation_energy_eV": {"HSE06": 1.75, "DD-r²SCAN": 1.88, "HISS": 1.84, "r²SCAN": 1.62}, "phonon_energy_meV": {"HSE06": 45, "DD-r²SCAN": 44, "HISS": 44, "r²SCAN": 45}, "Huang_Rhys_factor": {"HSE06": 34.0, "DD-r²SCAN": 38.0, "HISS": 37.0, "r²SCAN": 31.0}}, {"charge": 1, "net_spin_μB": 1, "structure_in_HSE06": "One Ga lies between the sites, with 4 O at 1.73 to 2.04 Å. One N lies 0.89 Å from a 2-fold site of O, with 1 O at 1.37 Å and 1 Si at 1.83 Å. A 4-fold site of Si is empty, 2.15 Å from the Ga and 1.55 Å from the N. Those two atoms are 3.60 Å apart.", "relaxation_energy_eV": {"HSE06": 1.97, "DD-r²SCAN": 2.12, "HISS": 2.07, "r²SCAN": 1.91}, "phonon_energy_meV": {"HSE06": 53, "DD-r²SCAN": 53, "HISS": 53, "r²SCAN": 52}, "Huang_Rhys_factor": {"HSE06": 34.0, "DD-r²SCAN": 36.0, "HISS": 35.0, "r²SCAN": 33.0}}], "electron_capture": {"reaction": "Ga_Si–N_O(+2) + e⁻ → Ga_Si–N_O(+1)", "centre": "attractive", "energy_released_eV": {"HSE06": 5.71, "DD-r²SCAN": 6.69, "HISS": 6.18, "r²SCAN": 5.31}, "barrier_rests_on_an_extended_curve_in": "HSE06, DD-r²SCAN, HISS and r²SCAN", "Marcus's_barrier_eV": {"HSE06": 2.0, "DD-r²SCAN": "over 2.5", "HISS": 2.28, "r²SCAN": 1.78}, "emitted_light_eV": {"HSE06": 3.74, "DD-r²SCAN": 4.57, "HISS": 4.11, "r²SCAN": 3.4}, "its_width_at_0_K_eV": {"HSE06": 0.83, "DD-r²SCAN": 0.86, "HISS": 0.85, "r²SCAN": 0.83}, "absorbed_light_that_frees_the_carrier_eV": {"HSE06": 7.46, "DD-r²SCAN": 8.57, "HISS": 8.03}, "doubts_on_the_cross_section": "An attractive centre often captures much faster through its hydrogen-like states.", "direct_multiphonon_cross_section_at_300_K_cm²": {"HSE06": "under 1e-24", "DD-r²SCAN": "under 1e-24", "HISS": "under 1e-24", "r²SCAN": 9.9e-24}, "in_HSE06": {"coupling_eV_per_u½Å": 0.071, "coupling_taken_at": "Ga_Si–N_O(+1)", "Sommerfeld_factor_at_300_K": 51.0}}, "hole_capture": {"reaction": "Ga_Si–N_O(+1) + h⁺ → Ga_Si–N_O(+2)", "centre": "repulsive", "energy_released_eV": {"HSE06": 2.11, "DD-r²SCAN": 3.89, "HISS": 2.79, "r²SCAN": 1.29}, "barrier_on_the_curves_eV": {"HSE06": 0.02, "r²SCAN": 0.02}, "Marcus's_barrier_eV": {"HSE06": 0.01, "DD-r²SCAN": 0.45, "HISS": 0.09, "r²SCAN": 0.03}, "emitted_light_eV": {"HSE06": 0.36, "DD-r²SCAN": 2.01, "HISS": 0.94}, "its_width_at_0_K_eV": {"DD-r²SCAN": 0.79}, "absorbed_light_that_frees_the_carrier_eV": {"HSE06": 4.08, "DD-r²SCAN": 6.01, "HISS": 4.86, "r²SCAN": 3.2}, "no_cross_section": "No usable electron–phonon coupling was obtained."}, "agreement_between_methods": {"the_level_lies": {"in the gap's lower half": "HSE06, DD-r²SCAN, HISS and r²SCAN"}, "the_lower_barrier_on_the_curves_is": {"the hole's": "HSE06, DD-r²SCAN, HISS and r²SCAN"}, "the_electron's_capture_is": {"inverted": "HSE06, DD-r²SCAN, HISS and r²SCAN"}, "the_hole's_capture_is": {"inverted": "HSE06, DD-r²SCAN and HISS", "not inverted": "r²SCAN"}, "range_of_λ_among_the_hybrids_as_percent_of_its_mean": 7}, "atoms_in_HSE06": {"orbital_that_takes_the_carrier": "By Löwdin's projections at x = 0.5 and one k-point, which can make like atoms differ, it has 65% on N1 (mostly p) and 22% on O1 (mostly p), and 0% on the half of the atoms that is furthest from the defect.", "bonds_and_near_distances_that_change_most_Å_from_+2_to_+1": ["Si2–O1 1.866 → 1.713", "N1–O1 1.241 → 1.367", "Si1–N1 1.951 → 1.827", "Si1–O7 1.587 → 1.631", "O6–Si1 1.589 → 1.627", "Si2–O8 1.590 → 1.627"], "columns": "atom | place at x = 0, in Å from the defect's middle | move to x = 1, in Å | moments at x = 0 and 1, in μB | Bader charges likewise", "nearest_atoms": ["Ga1 | 0.90 1.69 0.16 | -0.02 -0.01 0.00 | 0.00 0.00 | 2.04 2.04", "N1 | -0.72 -1.51 -0.32 | -0.13 0.10 -0.18 | 1.23 0.68 | -0.10 -0.61", "O1 | -1.09 -1.25 0.83 | 0.04 -0.07 0.02 | 0.53 0.19 | -0.74 -0.98", "O2 | 1.53 0.20 0.79 | 0.04 0.02 -0.01 | 0.00 0.00 | -1.49 -1.49", "O3 | -0.70 1.49 -0.49 | -0.03 0.09 0.03 | 0.01 0.01 | -1.49 -1.49", "Si1 | 0.64 -2.46 -1.35 | -0.12 0.10 0.11 | 0.09 0.06 | 3.31 3.27", "O4 | 2.32 2.77 -0.79 | 0.00 -0.01 0.01 | 0.00 0.00 | -1.62 -1.62", "O5 | 1.12 3.42 1.18 | -0.01 0.01 0.00 | 0.00 0.00 | -1.62 -1.62", "O6 | -0.16 -3.56 -2.18 | 0.02 0.02 0.03 | 0.01 0.01 | -1.67 -1.67", "O7 | 1.40 -1.50 -2.36 | -0.01 0.00 0.04 | 0.01 0.01 | -1.67 -1.67", "Si2 | -2.58 -0.69 1.80 | 0.15 -0.06 -0.11 | 0.04 0.02 | 3.33 3.33", "O8 | -2.18 0.47 2.82 | 0.04 -0.03 -0.05 | 0.00 0.00 | -1.66 -1.67"]}, "curves_in_HSE06": {"columns": "x | Q in u½Å | the cell's energy in eV above its own minimum, of Ga_Si–N_O(+2) | of Ga_Si–N_O(+1). Brackets mark a point that the curve leaves out, as one charge's electrons are changing their state there or before it, and a dash one that wasn't obtained.", "points": ["-1.89 | -4.33 | 2.505 | –", "-1.22 | -2.79 | 1.313 | –", "-0.73 | -1.67 | 0.554 | (4.255)", "-0.32 | -0.74 | 0.122 | 2.730", "0.00 | 0.00 | 0.000 | 1.635", "0.25 | 0.57 | 0.082 | 0.946", "0.50 | 1.14 | 0.339 | 0.429", "0.75 | 1.71 | 0.782 | 0.109", "1.00 | 2.29 | 1.414 | 0.000", "1.28 | 2.94 | 2.345 | 0.142", "1.89 | 4.33 | – | 1.394", "2.23 | 5.09 | – | 2.591"]}, "host_crystal": {"primitive_cell_Å": ["4.9192 0.0000 0.0000", "-2.4596 4.2602 0.0000", "0.0000 0.0000 5.4160"], "supercell_matrix": [[-2, 1, 0], [-2, -3, 0], [2, 1, 2]], "nearest_image_Å": 13, "means_over_directions_in_r²SCAN": {"optical_permittivity": 2.4, "static_permittivity": 4.5, "mean_longitudinal_optical_phonon_meV": 124}, "masses_of_one_band_and_valley_in_HSE06": {"electron": {"density_of_states": 0.49, "harmonic_mean": 0.49}, "hole": {"density_of_states": 4.2, "harmonic_mean": 3.0}}}, "notes_on_the_results": {"notes_with_values_in_HSE06_unless_they_name_another_method": ["In Ga_Si–N_O(+2), Ga has left its site.", "Ga_Si–N_O(+2) is never the lowest charge (a negative U), by at least 0.11 eV: +3 and +1 are equal at 0.99 eV from the valence band's edge.", "This Ga_Si–N_O(+1) lies 1.23 eV above the lowest that was found at that charge, and so is metastable. The level between the two charges' lowest states is at 0.88 eV from the valence band's edge.", "In Ga_Si–N_O(+1), Ga has left its site.", "A level that involves a strongly relaxed state can depend on the cell. "]}, "run_times": ["HSE06 relaxation and search for lower electronic states in our DFT code, 4 runs (144 atoms): 20 to 31 s each on one H100.", "HSE06 in our DFT code: both charges' relaxations, the points of both curves, and the searches for lower electronic states (144 atoms): 153 s on one H100.", "HSE06 relaxation of the perfect supercell, and band edges in the primitive cell, in our DFT code (144 atoms): 15 s on one H200.", "HSE06 electron–phonon couplings with the band edges in our DFT code (144 atoms): 147 s on one H100.", "DD-r²SCAN in our DFT code: both charges' relaxations, the points of both curves, and the searches for lower electronic states (144 atoms): 313 s on one H100.", "DD-r²SCAN relaxation of the perfect supercell, and band edges in the primitive cell, in our DFT code (144 atoms): 14 s on one H200.", "HISS in our DFT code: both charges' relaxations, the points of both curves, and the searches for lower electronic states (144 atoms): 228 s on one H100.", "HISS relaxation of the perfect supercell, and band edges in the primitive cell, in our DFT code (144 atoms): 24 s on one H200.", "r²SCAN in our DFT code: both charges' relaxations, the points of both curves, and the searches for lower electronic states (144 atoms): 667 s on 32 vCPUs (Intel Xeon 6975P-C).", "r²SCAN relaxation of the perfect supercell, and band edges in the primitive cell, in our DFT code (144 atoms): 10 s on 32 vCPUs (AMD EPYC)."]}